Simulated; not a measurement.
{"formula": "LiBaNpSe3", "space_group": "Cmcm", "property": "relaxed structure and formation energy", "method": {"name": "r²SCAN+rVV10", "program": "dft", "known_error": "On compounds of Pa to Cm in our tests, with or without rVV10, it missed over 50 measured formation enthalpies by 0.07 to 0.08 eV per atom and 147 volumes by 2.2% on average."}, "notes": ["A learned potential took the relaxation's first steps, and DFT finished it. No distortion of lower symmetry was looked for, except any that an order of spins or orbitals brings, so the crystal may be unstable against one.", "The values with spin–orbit coupling rest on a further run, with no atom moved and the spins started along c. All the others leave it out. With Pa to Cm we haven't tested the coupling's effect on the formation energy against measurement, and it can differ much between functionals and between programs.", "The hull is built from a list of measured and predicted phases of these elements, in the same method. Most of those were relaxed by a learned potential and then loosely by DFT, which in a few left the potential's cell as it was.", "In our tests the cohesive energies of Th to Cm missed by up to 1 eV per atom.", "A label such as Se1 counts that element's sites, in the structure's order.", "The formation energy is relative to bcc Li, bcc Ba, α-Np and trigonal Se.", "Our list of phases has no other structure of this formula, so none was compared.", "A partly filled 5f shell has several states in r²SCAN, and a calculation can end in one that is up to 0.1 eV per atom above the lowest, with another gap and another ranking of the magnetic orders.", "The moments on neptunium are the spins alone, without the orbital moment, which opposes the spin and is usually as large or larger. The real moments on neptunium, and their order, may be quite different, or they may vanish.", "Neptunium has no stable isotope, so this crystal is radioactive.", "Its two gaps alone don't show whether spin–orbit coupling has inverted the bands.", "With spin–orbit coupling a gap in r²SCAN+rVV10 is usually too narrow, unless the bands are inverted, so it needn't be nearer the real one than the gap without.", "r²SCAN+rVV10 can choose the wrong magnetic order, or give one to a crystal that really has none."], "caution": "Some of these results are doubtful; see the notes after them.", "values": {"formation_energy_eV_per_atom": -1.964, "energy_above_hull_meV_per_atom": 0, "cohesive_energy_eV_per_atom": 4.78, "band_gap_eV": 0.48, "gap_is_direct": false, "least_direct_gap_eV": 0.57, "density_g_per_cm3": 6.24, "volume_Å3_per_atom": 27.4, "magnetic_order": "ferromagnetic", "kind_of_order_is_decided_in_this_method": false, "net_moment_μB_per_formula_unit": 4.0, "formation_energy_with_spin_orbit_eV_per_atom": -1.931, "band_gap_with_spin_orbit_eV": 0.28, "dimensions_of_bonding": 3, "is_polar": false, "nearest_neighbours_Å": {"Li–Se": 2.52, "Np–Se": 2.91, "Ba–Se": 3.27}, "neighbours": {"Li": "4 Se (2 at 2.52 and 2 at 2.56 Å) [LiSe₄ tetrahedron, angles 107 to 115°]", "Ba": "8 Se (2 at 3.27, 4 at 3.38 and 2 at 3.78 Å) and 3 Li (2 at 3.80 and 1 at 3.83 Å) [1 more Se at 4.51 Å]", "Np": "6 Se (2 at 2.91 and 4 at 2.95 Å) [NpSe₆ octahedron, angles 86 to 94°]", "Se1": "2 Li at 2.56 Å (115° apart), 2 Np at 2.91 Å and 2 Ba at 3.27 Å", "Se2": "1 Li at 2.52 Å, 2 Np at 2.95 Å and 3 Ba (2 at 3.38 and 1 at 3.78 Å)"}, "shortest_distances_of_other_pairs_Å": {"Li–Np": 3.51}, "lowest_mixture_of_other_formulas": null, "energy_above_that_mixture_meV_per_atom": null}, "structure": {"cell": {"a": 4.315, "b": 13.913, "c": 10.956}, "sites": [["Li", "4c", 0, 0.4716, 0.25], ["Ba", "4c", 0, 0.747, 0.25], ["Np", "4a", 0, 0, 0], ["Se", "4c", 0, 0.0709, 0.25], ["Se", "8f", 0, 0.3642, 0.0648]], "relaxed_in": "r²SCAN+rVV10", "before_relaxation": {"source": "a calculated one from the Open Quantum Materials Database", "space_group": "Cmcm", "cell": {"a": 4.318, "b": 14.03, "c": 10.853}, "sites": [["Li", "4c", 0, 0.4734, 0.25], ["Ba", "4c", 0, 0.7472, 0.25], ["Np", "4a", 0, 0, 0], ["Se", "4c", 0, 0.0705, 0.25], ["Se", "8f", 0, 0.3669, 0.062]]}}, "notes_on_the_results": {"notes": ["Through its 4 Se, Li shares edges with 3 Ba and 4 Np, and corners with 2 Li (Li–Se–Li 115°) and 4 Ba. Through its 8 Se, Ba shares faces with 2 Ba, edges with 3 Li, 4 Ba and 6 Np, and corners with 4 Li and 4 Np. Through its 6 Se, Np shares edges with 4 Li, 6 Ba and 2 Np, and corners with 4 Ba and 2 Np (Np–Se–Np 140°).", "The magnetic order is undecided, since the lowest states are too close to rank with confidence.", "The gap depends on the order: in r²SCAN+rVV10 and on the same k-points, another state, with opposed spins and no net moment, has a gap that is 0.18 eV wider.", "The band gap is indirect, from Γ to the zone-boundary point k = (0, 1, 0). Both edges of the gap belong to the majority spin. The least direct gap within one spin lies at the zone-boundary point k = (0, 1, 0). r²SCAN puts the filled 5f levels of neptunium too high and the empty ones too low, so the real gap may be much wider than r²SCAN's. Here k is in the reciprocal axes of the conventional cell.", "A run with spin–orbit coupling can settle in several states, so it was started both afresh and from the saved density of a run without the coupling. The start from the density gives the values with the coupling, since it ended 23 meV per Np atom below the fresh start, which had no gap, or one under 0.05 eV. These starts can't rule out a still lower state. Each run that read the density was on the DFT code, and its time includes a repeat of the run that saved it."]}, "run_times": {"relaxation_and_ground_state": ["The learned potential PET-OMat, first guess at the structure, which DFT may not use (12 atoms): 10 s on 4 vCPUs (AMD EPYC).", "r²SCAN+rVV10 single point (12 atoms, 48 k-points, spin-polarised): 2.0 min on 4 vCPUs (Intel Xeon).", "r²SCAN+rVV10 single point, 16 runs (spin-polarised): from 26 s (12 atoms, 80 k-points, light settings) to 3.5 min (48 atoms, 36 k-points, light settings) on 16 vCPUs, summing to 18 min.", "r²SCAN+rVV10 relaxation (12 atoms, 81 k-points, spin-polarised, 7 steps): 3.4 min on 16 vCPUs (Intel Xeon).", "r²SCAN+rVV10 single point with band energies, 3 runs (12 atoms, spin-polarised): from 36 s (48 k-points, bands at 12 k-points) to 89 s (144 k-points, bands at 99 k-points) on 16 vCPUs (Intel Xeon), summing to 3.5 min.", "r²SCAN+rVV10+SOC single point with band energies (12 atoms, 48 k-points, bands at 12 k-points): 7.6 min on 16 vCPUs (Intel Xeon).", "r²SCAN+rVV10+SOC single point with band energies, 2 runs (12 atoms, 48 k-points): 9.8 min (bands at 12 k-points) and 17 min (with a search for the band edges over many further k-points) on 4 vCPUs (Intel Xeon).", "Together these used 11 vCPU-hours."]}}